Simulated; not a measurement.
{"formula": "Y2Nb2C3", "space_group": "C2/m", "property": "plasma frequency and Fermi velocity", "method": {"name": "r²SCAN", "program": "The DFT code and BoltzTraP2 26.3.1", "known_error": "In our tests on 28 metals, its plasma frequencies missed the measured ones by 13% in the median and were mostly too high, most of all in the magnets Fe and FeSn, at 1.7 and 2.6 times the measured."}, "notes": ["BoltzTraP2 interpolated the bands from 516 irreducible k-points. The sums over the Fermi surface are at 300 K, without spin–orbit coupling. The plasma frequency is Drude's, unscreened. All electrons are taken to have one mean free path λ, which isn't calculated. Correlations that make electrons heavier are left out."], "values": {"plasma_frequency_eV": 3.14, "rms_fermi_velocity_1e5_m_per_s": 3.81, "resistivity_times_mean_free_path_1e-16_ohm_m2": 20.5, "lowest_plasma_frequency_eV": 2.05, "highest_plasma_frequency_eV": 4.27, "resistivity_times_mean_free_path_along_best_axis_1e-16_ohm_m2": 11.1, "resistivity_times_mean_free_path_along_worst_axis_1e-16_ohm_m2": 45.3}, "structure": {"cell": {"a": 11.722, "b": 3.407, "c": 5.794, "beta": 108.24}, "sites": [["Y", "4i", 0.389, 0, 0.1639], ["Nb", "4i", 0.1486, 0, 0.335], ["C", "2a", 0, 0, 0], ["C", "4i", 0.2549, 0, 0.7302]], "relaxed_in": "r²SCAN", "starting_structure": "a calculated one, made by putting other elements into a structure from the Materials Project or the Crystallography Open Database and relaxing it with the learned potential PET-OMat"}, "ground_state": {"method": "r²SCAN", "program": "dft", "energy_above_hull_meV_per_atom": 5, "magnetic_order": "none"}, "notes_on_the_results": {"notes": ["The plasma frequency is 4.27 eV along b, 2.67 at 2° from the normal to the bc plane and 2.05 at 2° from c, with a root mean square of 3.14. On their own k-mesh, these sums have 0.41 states per eV and atom at the Fermi level.", "The resistivity times λ is 11.1 × 10⁻¹⁶ Ω m² along b, 29.3 normal to the bc plane and 45.3 along c, with a harmonic mean of 20.5."]}, "run_times": {"this_property": ["r²SCAN single point with band energies, 3 runs (7 atoms, 432 k-points): from 7 s (bands at 214 k-points) to 9 s (bands at 320 k-points) on 16 vCPUs (AMD EPYC), summing to 24 s.", "BoltzTraP2, band interpolation and Boltzmann transport, 2 runs (7 atoms, 4 bands): 2 s (214 irreducible k-points) and 3 s (516 irreducible k-points) on 4 vCPUs (AMD EPYC).", "Together these used 6.7 vCPU-minutes."]}}